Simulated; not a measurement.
{"series": "Be on Ti's site in different crystals", "what_changes": "the host, in order of its band gap", "about": "These values are gathered from the members' own records, and the series may have further members that aren't given here. A pair of members is compared in the methods that have both. The methods disagree on it if two put it in opposite orders, each by more than any stated margin, and it's otherwise too close to tell if one is within that margin. Signs are counted likewise. A percentage is null where the mean size is within the margin. Agreement between methods doesn't show that they're right.", "quantities": [{"quantity": "the donor level, at which it stops being positive, in eV below the conduction-band bottom", "methods_and_checks": ["Each member is one guest atom in a supercell at one k-point, corrected for the cell's size, and usually by a larger cell in r²SCAN, which in narrow gaps has four. With VASP its structures were searched for in PBEsol and relaxed in r²SCAN, with rVV10 where that is named. The hybrids HSE06 and DD-RSH-CAM, in our DFT code, start mainly from those and from each other's, and r²SCAN's levels are set against HSE06's band edges, so the three aren't independent. Spin–orbit coupling is left out. Where an element has several sites, members may be on different ones. A value that isn't settled is left out, and the members' own records have further doubts. On 104 measured levels r²SCAN was 14% of the gap off on average, which passed our mark. It missed on 3d metals on a site and in Ge. On 105 measured levels HSE06 was 13% of the gap off on average, which passed our mark. It missed on 3d metals on a site, on interstitials and in Ge. On 98 measured levels DD-RSH-CAM was 16% of the gap off on average, which passed our mark. It missed on 3d metals on a site, on interstitials, in Ge, on single acceptors, on interstitial hydrogen and on 3d metals. The tests of the method as it's run here weren't blind: the calculation, and our rules for which values count, were refined after results on those cases had been seen, though nothing was fitted to them. In earlier blind tests against measurement, all three passed our mark on hydrogen and missed it on single donors, and r²SCAN passed it on 3d metals and missed it on single acceptors. A level in the gap is never negative, so the tally of signs says nothing here."], "members": [{"member": "PbTiO3 (P4mm)", "note": "None is counted, though there may be one, in each method."}, {"member": "TiO2 (P4_2/mnm)", "note": "It is (+2/−2) in r²SCAN and HSE06. It is (+1/−2) in DD-RSH-CAM.", "r²SCAN": 2.53, "HSE06": 2.37, "DD-RSH-CAM": 2.69}, {"member": "SrTiO3 (Pm-3m)", "note": "It is (+2/−2) in r²SCAN and HSE06. It is (+1/−2) in DD-RSH-CAM. The host is probably unstable at 0 K.", "r²SCAN": 2.34, "HSE06": 2.24, "DD-RSH-CAM": 2.66}, {"member": "Pb2ZrTiO6 (R3m)", "note": "None is counted, though there may be one, in HSE06 and DD-RSH-CAM. It isn't settled in r²SCAN."}], "agreement": {"margin": 0.05, "all methods": {"on_each_member's_sign": {"agree": 2, "disagree": 0}, "on_each_pair's_order": {"agree": 0, "disagree": 0, "too_close_to_tell": 1}}, "HSE06 against r²SCAN": {"on_each_member's_sign": {"agree": 2, "disagree": 0}, "on_each_pair's_order": {"agree": 1, "disagree": 0}, "mean_difference": -0.13, "mean_absolute_difference_as_percent_of_the_mean_size": 5.3, "mean_absolute_difference_in_changes_between_members_as_percent_of_their_mean_size": 31.6}, "DD-RSH-CAM against r²SCAN": {"on_each_member's_sign": {"agree": 2, "disagree": 0}, "on_each_pair's_order": {"agree": 0, "disagree": 0, "too_close_to_tell": 1}, "mean_difference": 0.24, "mean_absolute_difference_as_percent_of_the_mean_size": 9.9, "mean_absolute_difference_in_changes_between_members_as_percent_of_their_mean_size": 84.2}}}, {"quantity": "the acceptor level, at which it turns negative, in eV above the valence-band top", "methods_and_checks": ["Each member is one guest atom in a supercell at one k-point, corrected for the cell's size, and usually by a larger cell in r²SCAN, which in narrow gaps has four. With VASP its structures were searched for in PBEsol and relaxed in r²SCAN, with rVV10 where that is named. The hybrids HSE06 and DD-RSH-CAM, in our DFT code, start mainly from those and from each other's, and r²SCAN's levels are set against HSE06's band edges, so the three aren't independent. Spin–orbit coupling is left out. Where an element has several sites, members may be on different ones. A value that isn't settled is left out, and the members' own records have further doubts. On 104 measured levels r²SCAN was 14% of the gap off on average, which passed our mark. It missed on 3d metals on a site and in Ge. On 105 measured levels HSE06 was 13% of the gap off on average, which passed our mark. It missed on 3d metals on a site, on interstitials and in Ge. On 98 measured levels DD-RSH-CAM was 16% of the gap off on average, which passed our mark. It missed on 3d metals on a site, on interstitials, in Ge, on single acceptors, on interstitial hydrogen and on 3d metals. The tests of the method as it's run here weren't blind: the calculation, and our rules for which values count, were refined after results on those cases had been seen, though nothing was fitted to them. In earlier blind tests against measurement, all three passed our mark on hydrogen and missed it on single donors, and r²SCAN passed it on 3d metals and missed it on single acceptors. A level in the gap is never negative, so the tally of signs says nothing here."], "members": [{"member": "PbTiO3 (P4mm)", "note": "It is (0/−2) in each method.", "r²SCAN": 0.45, "HSE06": 0.53, "DD-RSH-CAM": 0.89}, {"member": "TiO2 (P4_2/mnm)", "note": "It is (+2/−2) in r²SCAN and HSE06. It is (+1/−2) in DD-RSH-CAM.", "r²SCAN": 0.85, "HSE06": 1.05, "DD-RSH-CAM": 1.42}, {"member": "SrTiO3 (Pm-3m)", "note": "It is (+2/−2) in r²SCAN and HSE06. It is (+1/−2) in DD-RSH-CAM. The host is probably unstable at 0 K.", "r²SCAN": 0.99, "HSE06": 1.09, "DD-RSH-CAM": 1.61}, {"member": "Pb2ZrTiO6 (R3m)", "note": "It is (0/−2) in HSE06 and DD-RSH-CAM. It isn't settled in r²SCAN.", "HSE06": 0.51, "DD-RSH-CAM": 0.8}], "agreement": {"margin": 0.05, "all methods": {"on_each_member's_sign": {"agree": 4, "disagree": 0}, "on_each_pair's_order": {"agree": 4, "disagree": 0, "too_close_to_tell": 2}}, "DD-RSH-CAM against HSE06": {"on_each_member's_sign": {"agree": 4, "disagree": 0}, "on_each_pair's_order": {"agree": 4, "disagree": 0, "too_close_to_tell": 2}, "mean_difference": 0.385, "mean_absolute_difference_as_percent_of_the_mean_size": 48.4, "mean_absolute_difference_in_changes_between_members_as_percent_of_their_mean_size": 31.0}, "r²SCAN against HSE06": {"on_each_member's_sign": {"agree": 3, "disagree": 0}, "on_each_pair's_order": {"agree": 2, "disagree": 0, "too_close_to_tell": 1}, "mean_difference": -0.127, "mean_absolute_difference_as_percent_of_the_mean_size": 14.2, "mean_absolute_difference_in_changes_between_members_as_percent_of_their_mean_size": 21.4}}}, {"quantity": "formation energy from the elements at 0 K, with the Fermi level in mid-gap, in eV", "methods_and_checks": ["The guest comes from its element at 0 K, and any atom that it replaces returns to its own, so no compound limits their chemical potentials. The Fermi level is in the middle of HSE06's gap, and each method has its own lowest charge there. The elements have r²SCAN's structures and magnetic orders in each method, but for weak moments and moves worth under 0.05 eV, and any change that r²SCAN found in a larger supercell is added in each. Unless it's noted otherwise, the r²SCAN and rev-vdW-DF2 values are VASP's, shifted by our DFT code's difference from it on single points in r²SCAN. The HSE06 value comes from the same code and supercells as its levels, with no dispersion forces. The rev-vdW-DF2 value comes from single points in VASP on r²SCAN's structures and spins, at each charge within 0.5 eV of the lowest in r²SCAN. HSE06's and rev-vdW-DF2's formation energies haven't been checked against measurements."], "members": [{"member": "PbTiO3 (P4mm)", "note": "HSE06's value rests on elemental Ti, and a hybrid is poorly suited to a metal with partly filled d bands.", "r²SCAN": 4.07, "HSE06": 4.15, "rev-vdW-DF2": 3.65}, {"member": "TiO2 (P4_2/mnm)", "note": "HSE06's value rests on elemental Ti, and a hybrid is poorly suited to a metal with partly filled d bands.", "r²SCAN": 4.75, "HSE06": 4.9, "rev-vdW-DF2": 4.21}, {"member": "BaTiO3 (P4mm)", "note": "HSE06's value rests on elemental Ti, and a hybrid is poorly suited to a metal with partly filled d bands. The host is probably unstable at 0 K.", "r²SCAN": 5.42, "HSE06": 5.18, "rev-vdW-DF2": 5.01}, {"member": "SrTiO3 (Pm-3m)", "note": "HSE06's value rests on elemental Ti, and a hybrid is poorly suited to a metal with partly filled d bands. The host is probably unstable at 0 K.", "r²SCAN": 5.71, "HSE06": 5.67, "rev-vdW-DF2": 5.17}, {"member": "BaTiO3 (R3m)", "note": "HSE06's value rests on elemental Ti, and a hybrid is poorly suited to a metal with partly filled d bands.", "r²SCAN": 5.33, "HSE06": 5.12, "rev-vdW-DF2": 4.92}, {"member": "Pb2ZrTiO6 (R3m)", "note": "HSE06's value rests on elemental Ti, and a hybrid is poorly suited to a metal with partly filled d bands.", "r²SCAN": 4.03, "HSE06": 3.98, "rev-vdW-DF2": 3.66}], "agreement": {"margin": 0.1, "all methods": {"on_each_member's_sign": {"agree": 6, "disagree": 0}, "on_each_pair's_order": {"agree": 13, "disagree": 0, "too_close_to_tell": 2}}, "HSE06 against r²SCAN": {"on_each_member's_sign": {"agree": 6, "disagree": 0}, "on_each_pair's_order": {"agree": 13, "disagree": 0, "too_close_to_tell": 2}, "mean_difference": -0.0517, "mean_absolute_difference_as_percent_of_the_mean_size": 2.6, "mean_absolute_difference_in_changes_between_members_as_percent_of_their_mean_size": 21.7}, "rev-vdW-DF2 against r²SCAN": {"on_each_member's_sign": {"agree": 6, "disagree": 0}, "on_each_pair's_order": {"agree": 13, "disagree": 0, "too_close_to_tell": 2}, "mean_difference": -0.448, "mean_absolute_difference_as_percent_of_the_mean_size": 9.2, "mean_absolute_difference_in_changes_between_members_as_percent_of_their_mean_size": 9.6}}}]}